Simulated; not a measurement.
{"formula": "Ge4Te3Se", "space_group": "P2/c", "property": "spin–orbit splittings at the band edges", "method": {"name": "r²SCAN with spin–orbit coupling", "program": "dft", "known_error": "In our tests on 11 semiconductors with no atom heavier than tellurium, r²SCAN's split-off energies were typically 5% under the measured ones (in Carrier and Wei, arXiv:cond-mat/0403409), while its gaps are usually too narrow, and its spin splittings have had only one test against measurement (Sakano et al., arXiv:1205.3005)."}, "notes": ["The bands, and so the gap, were made self-consistent with spin–orbit coupling, with no atom moved.", "The crystal has an inversion, which with time reversal keeps every level twofold, so no band's spins are split.", "Coordinates of k are in the reciprocal axes of the conventional cell."], "caution": "The crystal's structure or ground state is in some doubt; see the notes after the results.", "structure": {"cell": {"a": 7.178, "b": 8.523, "c": 7.197, "beta": 109.95}, "sites": [["Ge", "4g", 0.2473, 0.1483, 0.4917], ["Ge", "4g", 0.2679, 0.3413, 0.0157], ["Te", "2e", 0, 0.3722, 0.25], ["Te", "2e", 0, 0.8774, 0.25], ["Te", "2f", 0.5, 0.6231, 0.25], ["Se", "2f", 0.5, 0.1377, 0.25]], "relaxed_in": "r²SCAN+rVV10", "starting_structure": "a calculated one from the Alexandria database"}, "values": {"r²SCAN_gap_without_the_coupling_eV": 0.32, "r²SCAN_gap_with_the_coupling_eV": 0.3, "valence_top_at": "near k = (0.42, 0, −0.41)", "conduction_bottom_at": "Γ", "valence_spin_splitting_meV": 0, "valence_spin_splitting_coefficient_α_eV_Å": 0, "conduction_spin_splitting_meV": 0, "conduction_spin_splitting_coefficient_α_eV_Å": 0}, "ground_state": {"method": "r²SCAN+rVV10", "program": "dft", "energy_above_hull_meV_per_atom": 60, "magnetic_order": "none"}, "notes_on_the_results": {"notes": ["Without the coupling, neither edge is a threefold level that lies clear of the other bands, so no split-off energy is given.", "The remaining notes are on the crystal's structure and ground state.", "In r²SCAN+rVV10, a gap as narrow as this crystal's is often half the real one, or less."]}, "run_times": {"this_property": ["r²SCAN single point, 2 runs (16 atoms): 7 s (24 k-points) and 43 s (120 k-points) on 4 vCPUs.", "r²SCAN single point with band energies, 3 runs (16 atoms, 60 k-points): from 15 s (bands at 120 k-points) to 60 s (bands at 101 k-points) on 16 vCPUs, summing to 1.9 min.", "r²SCAN single point with band energies (16 atoms, 60 k-points, bands at 55 k-points): 3 s on one H100 GPU.", "r²SCAN single point with band energies (16 atoms, 60 k-points, bands at 25 k-points): 30 s on 4 vCPUs (Intel Xeon 6975P-C).", "r²SCAN+SOC single point with band energies (16 atoms, 40 k-points, with a search for the band edges over many further k-points): 35 s on 16 vCPUs (AMD EPYC).", "Together these used 45 vCPU-minutes and 3 s of an H100."]}}